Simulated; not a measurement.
{"formula": "Sc6Te3Se2S", "space_group": "C2/m", "property": "orbital make-up of the electronic states", "method": {"name": "r²SCAN, with Löwdin's projections of the states", "program": "our DFT code", "known_error": "In our tests on 61 crystals, our DFT code and VASP agreed within 0.05 eV on a centre and 1 point on a share nine times in ten, but another choice of orbitals often changes a share by 10 to 60% of itself, and typically moves a centre by 0.1 eV, or by 0.3 for an early metal's d and 0.7 for a metal's p."}, "notes": ["Our DFT code projects the states on free atoms' orbitals, made orthogonal by Löwdin's method, and our own script averages over energy, so counts and shares are approximate.", "A shell's centre is the mean energy of the middle 80% of its filled states, over all its element's atoms, and its marks are the means around their 10% and 90% points. Its count includes its share of the bonds, so a formally empty shell has one too.", "Energies are from the Fermi level, and states are counted down to −17 eV. A shell may have gaps between its marks, so its centre is a mean and needn't be a level. Weight in a distant band can pull a mark far out, and the centre too.", "Densities of states are of both spins, and are converged to about 5%, except beside narrow peaks and in dips. Those at the Fermi level are averaged over about 0.1 eV, so beside a steep edge they take in its tail.", "The rest of the states lies in shells that aren't named, such as most elements' outer s, or in no orbital, as between the atoms. Most metals' empty p shells aren't projected on, so their neighbours' counts and shares take in part of that weight.", "The d shell of Sc is wide enough to take in part of the neighbours' states, so its weight in the filled states and at the Fermi level can be too high.", "These states are calculated without spin–orbit coupling, which would split Se 4p and Te 5p."], "caution": "The crystal's structure or ground state is in some doubt; see the notes after the results.", "values": {"filled_shells": {"Sc 3d": {"electrons_per_atom": 2.0, "centre_eV": -2.74, "lower_mark_eV": -8.1, "upper_mark_eV": -0.2}, "Te 5s": {"electrons_per_atom": 1.7, "centre_eV": -12.4, "lower_mark_eV": -12.9, "upper_mark_eV": -11.5}, "Te 5p": {"electrons_per_atom": 4.7, "centre_eV": -3.98, "lower_mark_eV": -5.8, "upper_mark_eV": -2.5}, "Se 4p": {"electrons_per_atom": 4.8, "centre_eV": -4.96, "lower_mark_eV": -6.2, "upper_mark_eV": -3.6}, "S 3p": {"electrons_per_atom": 4.5, "centre_eV": -5.9, "lower_mark_eV": -6.6, "upper_mark_eV": -4.7}}, "states_at_the_fermi_level_per_eV_per_atom": 0.13, "mean_states_per_eV_per_atom_in_ranges_from_the_fermi_level": {"−1.5 to 0 eV": 0.33, "−0.3 to 0 eV": 0.48, "0 to 0.3 eV": 0.11, "0 to 1.5 eV": 0.92}, "shares_at_the_fermi_level_percent": {"Sc 3d": 88, "Te 5p": 3, "Se 4p": 1, "the rest": 8}, "states_at_the_fermi_level_per_eV_per_atom_of_its_element": {"Sc 3d": 0.23, "Te 5s": 0.001, "Te 5p": 0.013, "Se 4p": 0.007, "S 3p": 0.003}}, "structure": {"cell": {"a": 6.865, "b": 11.898, "c": 6.965, "beta": 109}, "sites": [["Sc", "4i", 0.2702, 0, 0.7125], ["Sc", "8j", 0.2193, 0.3495, 0.7071], ["Te", "2a", 0, 0, 0], ["Te", "4g", 0, 0.3268, 0], ["Se", "4h", 0, 0.1658, 0.5], ["S", "2d", 0, 0.5, 0.5]], "relaxed_in": "r²SCAN", "starting_structure": "a calculated one from the Alexandria database"}, "ground_state": {"method": "r²SCAN", "program": "our DFT code", "energy_above_hull_meV_per_atom": 38, "magnetic_order": "none"}, "notes_on_the_results": {"notes": ["Within 1.5 eV of the Fermi level the density of states, per eV and atom and averaged over about 0.1 eV, is highest (2.18) at the upper end of that range. Within 1.5 eV of the Fermi level it is lowest (0.010) at the lower end of that range.", "The remaining notes are on the crystal's structure and ground state.", "The ground state's bands, in r²SCAN, touch or overlap only slightly, and that functional can close a real gap."]}, "run_times": {"this_property": ["Our DFT code, r²SCAN single point with density of states (12 atoms, 6×6×6 k-mesh, 1,440-point k-mesh for the density of states): 77 s on 16 vCPUs (Intel Xeon)."]}}